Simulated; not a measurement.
{"property": "adsorption energy beyond DFT", "adsorbate": "NH2", "adsorbate_name": "amino radical", "adsorbate_formula": "H2N", "surface": "bare Cu(100)", "series": ["Adsorption of NHx on bare Cu(100), changing the number of H", "Adsorption of the radicals CH3, NH2, OH and F on bare Cu(100), changing the element", "Adsorption of NH2 on bare Cu, changing the face"], "definition": "The energy of the slab with one adsorbate, less those of the relaxed clean slab and the free adsorbate, so that a negative one means binding. It has no zero-point, thermal or spin–orbit term.", "slab": "The slab was cut from the bulk crystal, with 4 atomic layers. The lowest 2 are held at the bulk's places. Its cell has 64 Cu, and one adsorbate on one side, which is 0.99 per nm².", "structures": "A value beyond DFT is from single points on r²SCAN+rVV10's lattice and structures, and not at its own minimum. The structure with the adsorbate is the lowest found in which it stays whole, from poses that learned potentials proposed. Its N is bonded to 2 Cu of the surface.", "methods": {"RPA": "Exact exchange and the RPA's correlation on PBEsol's orbitals, with PAW, cutoffs of 570 eV for the orbitals and 200 eV for the response, and the DFT code's own corrections for that cutoff and for the mesh. It takes the whole slab, without spin, in a cell 20 Å high, with a shifted 2×2 mesh, and the free adsorbate in a box, spin-polarised, with 1 unpaired electron. The slab has Fermi–Dirac smearing of 0.1 eV.", "the functionals": "Plane-wave PAW DFT, with a dipole correction and Gaussian smearing of 0.2 eV, extrapolated to none. r²SCAN+rVV10 relaxed the slabs at a cutoff of 570 eV with a shifted 2×2 mesh, and their energies are single points with a shifted 4×4 mesh. rev-vdW-DF2, vdW-DF2 and RPBE each relaxed the lowest structure and its references again, with no search of its own (so a looser form may be lower in it) and with the slab scaled to its own lattice, at 510 eV (570 for vdW-DF2). The free adsorbate is in a box, at Γ with 0.01 eV of smearing. The DFT code's cutoffs are the middle of a smooth edge, and its single points have its search for lower electronic states. The slab's runs have no spin, and that with the adsorbate was tested for a magnetic state."}, "known_errors": {"beyond DFT": "Against 14 measured energies of H, O, I, CH₃, CO and NO on late transition metals, RPA erred by 0.12 eV (6%) on average, which met our marks; r²SCAN+rVV10 erred by 0.54 eV (27%) in the same cases. In tests of convergence alone, a finer mesh or a higher response cutoff moved the RPA by 0.01 eV (1%) on average.", "the functionals": "Against 21 measured energies of atoms, CH₃, CO and NO on late transition metals, most at a higher coverage than ours, r²SCAN+rVV10 failed our check. It missed them by 0.55 eV on average (23% of their mean), always binding too strongly, and changes between like cases by 0.14 eV (38%). The other methods' errors in the energies were 20% in rev-vdW-DF2, 8% in vdW-DF2 and 8% in RPBE. For CO and NO alone r²SCAN+rVV10's error was 51%, and it put CO on another site on 4 of 5 metals where it is measured on top. Against the RPA on its own structures, on Cu, Ru, Mo and TiN, r²SCAN+rVV10 bound molecules more strongly by 0.42 eV on average (44%, in 38 cases), and atoms and radicals by 0.45 eV (12%, in 17). rev-vdW-DF2 did so by 21% and 13%. In 70 random cases, two searches that were at least as thorough as this one differed by over 0.05 eV in five (by up to 1.2 eV, or about 50%), and in a sixth only one of them found a minimum with the molecule whole. So a lower structure is missed in a few per cent or more. In 25 cases, 1.3 to 2 times the area moved the energy by 0.02 eV on average (1%), and 0.19 at most. On ten metallic faces two more held layers moved CO's and O's energies by 0.06 eV on average (2%), and by 0.13 at most."}, "adsorption_energy_eV": {"RPA": -2.58, "r²SCAN+rVV10": -2.87, "rev-vdW-DF2": -2.84, "vdW-DF2": -2.41, "RPBE": -2.29}, "agreement": "All the methods agree on the sign.", "structure": {"about": "In Å, from the slab's nearest atom, with z along the outward normal.", "cell_ang": [[10.07, 0.0, 0.0], [0.0, 10.07, 0.0], [0.0, 0.0, 22.0]], "adsorbate": ["N 0.00 1.32 1.43", "H 0.81 1.32 2.03", "H -0.82 1.32 2.03"], "nearest_atoms_of_the_slab": ["Cu 0.00 0.00 0.00", "Cu 0.00 2.64 0.00", "Cu -2.56 0.05 -0.17", "Cu -2.56 2.59 -0.17", "Cu 2.56 2.59 -0.17", "Cu 2.56 0.05 -0.17", "Cu -1.24 1.32 -1.87", "Cu 1.24 1.32 -1.87", "Cu 0.00 5.12 -0.15", "Cu 0.00 -2.48 -0.15"]}, "run_times": ["the RPA on PBEsol's orbitals, in the DFT code, 2 runs (64 to 67 atoms): 127 to 130 s each on one H100.", "the RPA on PBEsol's orbitals, for the free adsorbate, in the DFT code (3 atoms): 16 s on one H100."]}